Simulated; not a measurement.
{"series": "The ions of Ir(allyl)ₙ, in the gas", "what_changes": "the number of allyl ligands, n", "about": "These values are gathered from the members' own records, and the series may have further members that aren't given here. A pair of members is compared in the methods that have both. The methods disagree on it if two put it in opposite orders, each by more than any stated margin, and it's otherwise too close to tell if one is within that margin. Signs are counted likewise. A percentage is null where the mean size is within the margin. Agreement between methods doesn't show that they're right.", "quantities": [{"quantity": "the vertical ionisation energy, in eV", "methods_and_checks": ["Single points in PySCF, in a triple-zeta basis with diffuse functions (quadruple zeta for CCSD(T)), on ωB97X-D3(BJ) structures, with a shared spin–orbit shift and, unless the value is vertical, zero-point energy. A member may never have been made. The check that follows covers only the members that are marked as within it. On 24 measured vertical ionisation energies of transition metals' compounds (d⁰ and d¹⁰ halides and oxides, metallocenes and two carbonyls), ωB97M-V is off by a mean of 0.22 eV (2.3%), which passes the limit of 5% that was set beforehand, as do its trends."], "members": [{"member": "Ir(allyl)", "ωB97M-V": 6.92, "PBE0-D3(BJ)": 6.96, "r²SCAN-D4": 7.02, "B2GP-PLYP-D3(BJ)": 7.15, "CCSD(T)": 7.17}, {"member": "Ir(allyl)2", "note": "In ωB97M-V, Ir(allyl)2⁺ at the neutral's structure is a mixture of spins (⟨S²⟩ is 0.37, against 0.00 for a pure singlet), and no energy is corrected for that.", "ωB97M-V": 7.44, "PBE0-D3(BJ)": 7.37, "r²SCAN-D4": 7.29, "B2GP-PLYP-D3(BJ)": 7.47, "CCSD(T)": 7.35}], "agreement": {"margin": 0.05, "all methods": {"on_each_member's_sign": {"agree": 2, "disagree": 0}, "on_each_pair's_order": {"agree": 1, "disagree": 0}}, "PBE0-D3(BJ) against ωB97M-V": {"on_each_member's_sign": {"agree": 2, "disagree": 0}, "on_each_pair's_order": {"agree": 1, "disagree": 0}, "mean_difference": -0.015, "mean_absolute_difference_as_percent_of_the_mean_size": 0.8, "mean_absolute_difference_in_changes_between_members_as_percent_of_their_mean_size": 21.2}, "r²SCAN-D4 against ωB97M-V": {"on_each_member's_sign": {"agree": 2, "disagree": 0}, "on_each_pair's_order": {"agree": 1, "disagree": 0}, "mean_difference": -0.025, "mean_absolute_difference_as_percent_of_the_mean_size": 1.7, "mean_absolute_difference_in_changes_between_members_as_percent_of_their_mean_size": 48.1}, "B2GP-PLYP-D3(BJ) against ωB97M-V": {"on_each_member's_sign": {"agree": 2, "disagree": 0}, "on_each_pair's_order": {"agree": 1, "disagree": 0}, "mean_difference": 0.13, "mean_absolute_difference_as_percent_of_the_mean_size": 1.8, "mean_absolute_difference_in_changes_between_members_as_percent_of_their_mean_size": 38.5}, "CCSD(T) against ωB97M-V": {"on_each_member's_sign": {"agree": 2, "disagree": 0}, "on_each_pair's_order": {"agree": 1, "disagree": 0}, "mean_difference": 0.08, "mean_absolute_difference_as_percent_of_the_mean_size": 2.4, "mean_absolute_difference_in_changes_between_members_as_percent_of_their_mean_size": 65.4}}}, {"quantity": "the adiabatic ionisation energy, in eV", "methods_and_checks": ["Single points in PySCF, in a triple-zeta basis with diffuse functions (quadruple zeta for CCSD(T)), on ωB97X-D3(BJ) structures, with a shared spin–orbit shift and, unless the value is vertical, zero-point energy. A member may never have been made. Each ion has the lowest form that any start reached. Other isomers weren't searched for, and may lie lower. The check that follows covers only the members that are marked as within it. On 23 measured adiabatic ionisation energies of transition metals' compounds (small oxides, carbonyls, Cp compounds and three monofluorides), ωB97M-V is off by a mean of 0.22 eV (2.9%), which passes the limit of 5% that was set beforehand, as do its trends."], "members": [{"member": "Ir(allyl)", "ωB97M-V": 6.85, "PBE0-D3(BJ)": 6.94, "r²SCAN-D4": 7.0, "B2GP-PLYP-D3(BJ)": 7.11, "CCSD(T)": 7.12}, {"member": "Ir(allyl)2", "ωB97M-V": 6.71, "PBE0-D3(BJ)": 6.69, "r²SCAN-D4": 6.74, "B2GP-PLYP-D3(BJ)": 6.58, "CCSD(T)": 6.68}], "agreement": {"margin": 0.05, "all methods": {"on_each_member's_sign": {"agree": 2, "disagree": 0}, "on_each_pair's_order": {"agree": 1, "disagree": 0}}, "PBE0-D3(BJ) against ωB97M-V": {"on_each_member's_sign": {"agree": 2, "disagree": 0}, "on_each_pair's_order": {"agree": 1, "disagree": 0}, "mean_difference": 0.035, "mean_absolute_difference_as_percent_of_the_mean_size": 0.8, "mean_absolute_difference_in_changes_between_members_as_percent_of_their_mean_size": 78.6}, "r²SCAN-D4 against ωB97M-V": {"on_each_member's_sign": {"agree": 2, "disagree": 0}, "on_each_pair's_order": {"agree": 1, "disagree": 0}, "mean_difference": 0.09, "mean_absolute_difference_as_percent_of_the_mean_size": 1.3, "mean_absolute_difference_in_changes_between_members_as_percent_of_their_mean_size": 85.7}, "B2GP-PLYP-D3(BJ) against ωB97M-V": {"on_each_member's_sign": {"agree": 2, "disagree": 0}, "on_each_pair's_order": {"agree": 1, "disagree": 0}, "mean_difference": 0.065, "mean_absolute_difference_as_percent_of_the_mean_size": 2.9, "mean_absolute_difference_in_changes_between_members_as_percent_of_their_mean_size": 278.6}, "CCSD(T) against ωB97M-V": {"on_each_member's_sign": {"agree": 2, "disagree": 0}, "on_each_pair's_order": {"agree": 1, "disagree": 0}, "mean_difference": 0.12, "mean_absolute_difference_as_percent_of_the_mean_size": 2.2, "mean_absolute_difference_in_changes_between_members_as_percent_of_their_mean_size": 214.3}}}, {"quantity": "the adiabatic electron affinity, in eV", "methods_and_checks": ["Single points in PySCF, in a triple-zeta basis with diffuse functions (quadruple zeta for CCSD(T)), on ωB97X-D3(BJ) structures, with a shared spin–orbit shift and, unless the value is vertical, zero-point energy. A member may never have been made. Each ion has the lowest form that any start reached. Other isomers weren't searched for, and may lie lower. The check that follows covers only the members that are marked as within it. On 36 measured adiabatic electron affinities of transition metals' compounds (mostly oxides and carbonyls, with only two halides), ωB97M-V is off by a mean of 0.20 eV (9.8%), which passes the limit of 12% that was set beforehand, as do its trends."], "members": [{"member": "Ir(allyl)", "ωB97M-V": 0.65, "PBE0-D3(BJ)": 0.75, "r²SCAN-D4": 0.85, "B2GP-PLYP-D3(BJ)": 0.73, "CCSD(T)": 0.8}, {"member": "Ir(allyl)2", "ωB97M-V": 1.29, "PBE0-D3(BJ)": 1.29, "r²SCAN-D4": 1.27, "B2GP-PLYP-D3(BJ)": 1.54, "CCSD(T)": 1.48}], "agreement": {"margin": 0.05, "all methods": {"on_each_member's_sign": {"agree": 2, "disagree": 0}, "on_each_pair's_order": {"agree": 1, "disagree": 0}}, "PBE0-D3(BJ) against ωB97M-V": {"on_each_member's_sign": {"agree": 2, "disagree": 0}, "on_each_pair's_order": {"agree": 1, "disagree": 0}, "mean_difference": 0.05, "mean_absolute_difference_as_percent_of_the_mean_size": 5.2, "mean_absolute_difference_in_changes_between_members_as_percent_of_their_mean_size": 15.6}, "r²SCAN-D4 against ωB97M-V": {"on_each_member's_sign": {"agree": 2, "disagree": 0}, "on_each_pair's_order": {"agree": 1, "disagree": 0}, "mean_difference": 0.09, "mean_absolute_difference_as_percent_of_the_mean_size": 11.3, "mean_absolute_difference_in_changes_between_members_as_percent_of_their_mean_size": 34.4}, "B2GP-PLYP-D3(BJ) against ωB97M-V": {"on_each_member's_sign": {"agree": 2, "disagree": 0}, "on_each_pair's_order": {"agree": 1, "disagree": 0}, "mean_difference": 0.165, "mean_absolute_difference_as_percent_of_the_mean_size": 17.0, "mean_absolute_difference_in_changes_between_members_as_percent_of_their_mean_size": 26.6}, "CCSD(T) against ωB97M-V": {"on_each_member's_sign": {"agree": 2, "disagree": 0}, "on_each_pair's_order": {"agree": 1, "disagree": 0}, "mean_difference": 0.17, "mean_absolute_difference_as_percent_of_the_mean_size": 17.5, "mean_absolute_difference_in_changes_between_members_as_percent_of_their_mean_size": 6.2}}}, {"quantity": "the peak of the total cross section for ionisation by electrons, in Å²", "methods_and_checks": ["The binary-encounter-Bethe (BEB) model, on PySCF's Hartree–Fock orbitals with its threshold moved to DFT's ionisation energy, or on G₀W₀'s levels from ωB97X-D3(BJ). Both have core potentials beyond Ne. On 1 measured peak cross section of a transition metal's compound, BEB on Hartree–Fock's levels is off by 0.30 Å² (2.0%), but that is too few to judge."], "members": [{"member": "Ir(allyl)", "BEB on Hartree–Fock's levels": 15.8, "BEB on G₀W₀'s levels": 18.2}, {"member": "Ir(allyl)2", "BEB on Hartree–Fock's levels": 21.0, "BEB on G₀W₀'s levels": 24.9}], "agreement": {"BEB on G₀W₀'s levels against BEB on Hartree–Fock's levels": {"on_each_member's_sign": {"agree": 2, "disagree": 0}, "on_each_pair's_order": {"agree": 1, "disagree": 0}, "mean_difference": 3.15, "mean_absolute_difference_as_percent_of_the_mean_size": 17.1, "mean_absolute_difference_in_changes_between_members_as_percent_of_their_mean_size": 28.8}}}, {"quantity": "the mean static electronic polarisability, in Å³", "methods_and_checks": ["ωB97M-V without its VV10 term, in PySCF, with all electrons in x2c-TZVPPall and diffuse functions. The polarisability is the electronic part alone, from the dipole in small static fields. The check that follows covers only the members that are marked as within it. On 16 measured polarisabilities (of hydrides, halides, three metallocenes and OsO4), ωB97M-V is off by a mean of 0.31 Å³ (3.6%), which passes the limit of 6% that was set beforehand, as do its trends."], "members": [{"member": "Ir(allyl)", "ωB97M-V": 11.1}, {"member": "Ir(allyl)2", "ωB97M-V": 16.2}]}]}